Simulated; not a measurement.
{"film": "amorphous In–Zn oxide (In:Zn = 1:2)", "atoms_in_a_cell": {"In": 24, "Zn": 48, "O": 84}, "method": "Plane-wave PAW calculations in our DFT code, on periodic amorphous cells of about 72 metal atoms, which a learned potential quenched and r²SCAN relaxed. The other methods are single points there, and the nuclei are at rest. DD-PBE0 has 1/ε∞ of exact exchange, and HISS is a double range-separated hybrid. DD-RSH-CAM has Thomas and Fermi's range here, counting the d shells, which isn't fitted to ε(q) as the published method's is. In the gaps that share is 0.249 and that range 1.29 Å⁻¹, while for ε∞ DD-PBE0's share is 1.11 over r²SCAN's ε∞ of the cell. The structures are from the one k-point (¼, ¼, ¼), and the levels and masses from a 2×2×2 mesh that includes Γ. Permittivities are by perturbation theory, with the field on a shifted 2×2×2 mesh. The middle of the smooth cutoff is at 540 eV, or 510 in the hybrids and 570 in TASK, and the ageing's trials were at 330.", "film's_making": "The film is modelled by 7 cubic, periodic and stoichiometric cells of 156 atoms, with no surface and no hydrogen of their own. A learned potential cooled each from a melt, at 10 K/ps from 1,900 to 700 K, at no pressure. 1 more of this film's cells was dropped for beginning to crystallise. r²SCAN relaxed the cells to zero pressure, though a cube keeps a shear stress of about 1 GPa, and aged them: it put a vacancy (neutral, and +2) or a proton at each O, or a hydride beside each metal atom, relaxed, undid that and relaxed again, and kept any form that was over 0.04 eV lower with no O–O or metal–metal bond. A wider search can still find lower ones. A sputtered or ALD film isn't made so, and its structure may differ.", "definitions": "The gap is from the highest filled level to the lowest empty one. The former is a localised tail state, so it isn't a Tauc gap. An edge's zero is the electrostatic potential within 0.5 Å of the O nuclei, less the free atom's, as a mean. It depends on the PAW datasets, so only changes between films in one method mean anything. Those aren't band offsets, since the zero moves with O's neighbours, as a core level does. The mass is the mean of three at the conduction band's minimum, with no carriers. The ions' part is harmonic and at fixed strain, and one soft mode can raise it greatly, so a film's is its cells' median. A metal atom is bonded to each O within 2.65 Å for In, 2.4 for Ga and 2.5 for Zn. The number of atoms that a state is spread over is the inverse of the sum of their shares' squares. Bragg strength is the mean of the three largest |⟨exp(ik·r)⟩|², and crystal-like atoms are counted by Steinhardt's q₆, each for the more ordered of the cations and the anions. A cell that passed 0.35 or 25% was dropped.", "known_errors": "In one cell of InGaZnO₄, Γ alone gave gaps within 0.05 eV (1.1%) of this mesh's in r²SCAN, TASK, HSE06, PBE0, DD-RSH-CAM and G₀W₀, and finer meshes raised r²SCAN's ε∞ by 0.4%. G₀W₀'s gap there, at Γ, was 21% wider from HSE06 than from r²SCAN. Before any ageing, eight cells of InGaZnO₄ that were three times as large had mean gaps at Γ 11 ± 4% narrower in r²SCAN and 7 ± 2% in HSE06 than eight of this size (with standard errors). So the gap isn't converged in size, probably since a larger cell holds a deeper tail state. In r²SCAN those cells were 1.3 ± 0.8% denser, and their mean bonds 0.1 to 0.2% longer. For ten cells drawn at random across the films, r²SCAN in VASP (at 600 eV, with its own PAW datasets) gave gaps at Γ 1.2 to 2.7% narrower than our DFT code's, and pressures of 0.8 to 1.1 GPa, which our DFT code's stiffnesses turn into 0.8 to 1.2% more volume. With harder datasets, at 750 eV and Γ alone, one of them had −0.6 GPa.", "lab_check": "Against measured films, r²SCAN's densities of InGaZnO₄, In₂O₃ and Ga₂O₃ were 2.3% off and the peaks of six bond lengths 0.9% (root mean squares), within our bars of 5 and 2%. Ten measured gaps, of eight compositions from In:Ga:Zn 1:0:1 to Ga₂O₃, were compared with the nearest of ours. On average HSE06's were 21% too narrow, which misses our bar of 15%, r²SCAN's 56%, TASK's 25% and those of G₀W₀ on r²SCAN 6%, while HISS's were 8% too wide, DD-PBE0's 9% and DD-RSH-CAM's 34%. A measured gap is an extrapolated onset, which leaves out the tail states that set these. HSE06's changes with composition were off by 18% of the measured changes (0.14 eV), within our bar of 50%. With no bar set, for InGaZnO₄ and Ga₂O₃ the root of DD-PBE0's ε∞ was 3 to 5% under the refractive index at 620 to 980 nm, and that ε∞ with the ions' part was 1 and 10% over the static permittivity. The masses and edges weren't checked.", "cell": 7, "structure_in_r²SCAN": {"cube's_side_Å": 12.4378, "positions_Å": ["In 0.310 0.947 8.654", "In 3.678 5.287 1.957", "In 11.533 8.290 0.230", "In 10.257 3.060 8.312", "In 5.877 1.051 11.178", "In 11.779 5.570 6.321", "In 9.152 3.537 3.130", "In 2.245 2.325 0.103", "In 9.072 10.721 12.034", "In 0.729 4.808 3.305", "In 7.321 9.243 7.314", "In 1.577 10.376 8.191", "In 3.518 9.451 5.859", "In 9.883 11.616 8.061", "In 4.650 11.820 7.992", "In 12.394 12.223 0.171", "In 1.872 6.059 11.774", "In 9.864 9.870 5.270", "In 6.668 3.479 8.705", "In 4.088 8.403 9.148", "In 8.514 8.965 2.585", "In 8.090 4.376 11.647", "In 3.213 2.539 3.606", "In 1.661 3.492 6.843", "Zn 11.751 2.491 1.878", "Zn 7.387 11.333 4.545", "Zn 8.817 1.068 10.400", "Zn 1.863 7.956 1.847", "Zn 11.021 2.729 11.474", "Zn 4.767 4.341 11.333", "Zn 6.377 11.512 1.381", "Zn 2.927 11.672 1.620", "Zn 3.812 5.420 8.664", "Zn 8.394 1.570 1.024", "Zn 9.196 1.125 5.607", "Zn 2.543 12.250 10.616", "Zn 0.360 10.169 2.987", "Zn 3.317 5.976 5.311", "Zn 4.675 2.953 6.351", "Zn 9.412 8.786 9.717", "Zn 10.263 12.171 2.442", "Zn 4.088 9.450 2.309", "Zn 12.263 11.415 5.835", "Zn 6.537 7.327 10.292", "Zn 8.721 7.241 12.277", "Zn 6.494 1.467 3.959", "Zn 5.387 7.724 3.777", "Zn 8.429 3.914 6.086", "Zn 4.386 7.607 0.074", "Zn 5.856 2.936 1.434", "Zn 11.306 8.470 8.063", "Zn 7.058 10.845 9.760", "Zn 11.869 10.692 10.176", "Zn 6.012 6.143 6.912", "Zn 1.485 9.136 11.103", "Zn 8.142 6.854 4.844", "Zn 6.063 4.602 4.241", "Zn 1.043 0.657 3.342", "Zn 11.072 5.888 10.330", "Zn 11.109 7.436 3.237", "Zn 7.056 5.985 1.719", "Zn 0.710 8.173 5.186", "Zn 4.507 11.677 4.095", "Zn 2.417 0.212 6.013", "Zn 0.873 4.003 9.650", "Zn 1.392 7.038 8.246", "Zn 10.310 5.453 1.169", "Zn 11.788 2.232 5.356", "Zn 4.498 10.390 11.421", "Zn 3.700 2.176 9.140", "Zn 7.112 0.891 7.514", "Zn 8.819 6.118 8.171", "O 5.396 6.730 8.704", "O 7.415 2.447 2.605", "O 9.598 8.013 4.263", "O 5.666 4.813 2.311", "O 0.513 12.355 10.459", "O 12.376 6.816 11.452", "O 1.831 2.506 8.753", "O 6.506 0.896 0.696", "O 12.287 11.948 2.351", "O 3.443 4.717 6.864", "O 7.665 10.059 1.034", "O 9.966 4.863 7.096", "O 0.314 3.980 5.273", "O 3.058 0.360 3.275", "O 6.375 4.190 6.784", "O 7.676 11.475 7.989", "O 7.773 12.013 11.112", "O 4.772 9.579 4.138", "O 1.742 10.679 6.089", "O 2.842 4.686 3.850", "O 1.634 5.906 1.645", "O 5.106 1.527 7.768", "O 2.650 8.578 7.681", "O 4.702 3.885 9.476", "O 11.336 3.895 9.968", "O 8.100 4.768 9.486", "O 2.855 10.230 10.235", "O 9.817 5.622 11.763", "O 11.994 2.375 7.333", "O 8.050 4.900 4.470", "O 2.401 8.059 12.374", "O 9.786 9.488 7.388", "O 9.700 8.740 11.682", "O 2.062 0.190 0.238", "O 9.234 10.844 3.396", "O 7.347 0.624 5.505", "O 4.580 10.748 0.878", "O 12.388 8.422 2.130", "O 10.190 11.955 5.981", "O 2.563 12.278 8.369", "O 7.038 6.418 11.982", "O 5.180 2.829 4.433", "O 4.238 7.499 2.055", "O 2.852 2.125 5.754", "O 12.404 2.006 0.098", "O 10.023 1.690 2.250", "O 10.297 12.087 0.443", "O 9.979 10.682 9.957", "O 9.144 2.467 11.807", "O 0.721 5.117 7.995", "O 0.497 0.675 5.179", "O 1.122 2.581 2.710", "O 11.213 4.359 2.421", "O 7.108 1.675 9.594", "O 6.252 3.320 11.925", "O 7.746 7.112 6.816", "O 5.094 8.547 11.009", "O 7.168 7.433 3.033", "O 10.348 1.071 9.206", "O 2.572 7.735 4.974", "O 9.898 7.461 1.547", "O 8.502 2.390 7.338", "O 10.215 7.126 9.087", "O 12.138 11.505 7.894", "O 0.002 7.496 6.904", "O 7.484 8.899 9.447", "O 3.733 3.006 1.487", "O 5.288 6.291 5.080", "O 8.492 4.704 1.426", "O 6.160 12.060 3.250", "O 5.270 11.648 10.059", "O 7.682 9.672 5.344", "O 0.323 9.096 9.335", "O 12.259 6.451 4.386", "O 3.959 5.691 12.299", "O 3.733 1.444 10.971", "O 5.169 9.681 7.675", "O 1.800 4.008 11.339", "O 2.212 9.969 2.398", "O 2.654 6.640 9.696", "O 12.428 10.098 12.029", "O 9.953 2.735 4.936", "O 4.177 11.668 5.963", "O 11.963 9.740 4.739"], "greatest_shear_stress_from_being_held_cubic_GPa": 1.6}, "network_in_r²SCAN": {"percent_of_atoms_by_their_number_of_bonds": {"In": {"5": 33, "6": 67}, "Zn": {"3": 4, "4": 75, "5": 21}, "O": {"3": 8, "4": 83, "5": 8}}, "bonds'_quartiles_Å": {"In–O": [2.125, 2.171, 2.228], "Zn–O": [1.95, 1.99, 2.039]}, "percent_of_linked_polyhedra_that_share": {"a corner": 79, "an edge": 21, "a face": 0}, "radius_of_a_cell's_widest_void_to_the_nuclei_Å": 2.4, "Bragg_strength": 0.17, "percent_of_crystal-like_atoms": 12, "mean_Bader_charges_e": {"In": 1.92, "Zn": 1.29, "O": -1.28}}, "edge_states_in_HSE06": {"highest_filled": {"atoms_that_it_is_spread_over": 13, "percent_on": {"In": 2, "Zn": 16, "O": 83}}, "lowest_empty": {"atoms_that_it_is_spread_over": 145, "percent_on": {"In": 22, "Zn": 32, "O": 47}}}, "warnings_on_these_values": ["permittivities: soft_polar_mode"], "values": {"gap, in eV": {"r²SCAN": 0.93, "TASK": 1.8, "HSE06": 2.03, "HISS": 2.93, "DD-PBE0": 2.71, "DD-RSH-CAM": 3.56, "G₀W₀ on r²SCAN": 2.3}, "valence edge against a reference at the O atoms, in eV": {"r²SCAN": -10.08, "TASK": -10.6, "HSE06": -10.93, "HISS": -11.95, "DD-PBE0": -11.33, "DD-RSH-CAM": -12.22}, "conduction edge against a reference at the O atoms, in eV": {"r²SCAN": -9.15, "TASK": -8.8, "HSE06": -8.9, "HISS": -9.02, "DD-PBE0": -8.62, "DD-RSH-CAM": -8.67}, "electron's effective mass, in m₀": {"r²SCAN": 0.193, "TASK": 0.248, "HSE06": 0.227}, "optical permittivity ε∞": {"r²SCAN": 4.58, "DD-PBE0": 4.06}, "ions' part of the static permittivity": {"r²SCAN": 14.1}, "density, in g/cm³": {"r²SCAN": 6.25}, "mean In–O bond, in Å": {"r²SCAN": 2.196}, "mean Zn–O bond, in Å": {"r²SCAN": 2.011}, "mean number of bonds of In": {"r²SCAN": 5.67}, "mean number of bonds of Zn": {"r²SCAN": 4.17}, "mean number of bonds of O": {"r²SCAN": 4.0}}, "ageing_in_r²SCAN": {"trials": 324, "of_which_lowered_the_cell": 0, "lower_forms_taken": 0, "each_cell's_fall_in_energy_eV": [0.0], "like_trials_afterwards_at_random_sites": 24, "falls_of_over_0.04_eV_in_those": []}, "note_on_the_runs": "A run of the ageing, or of its test, holds dozens to hundreds of relaxations, of which only the longest gives the steps and atoms below. A figure in a warning there is one run's.", "run_times": ["anneals by molecular dynamics, and relaxations with a learned potential, and not DFT, 7 runs (156 atoms): 128 to 1,186 s each on one shared H100.", "r²SCAN relaxation of the atoms and the volume, in our DFT code (156 atoms): 49 s on 16 vCPUs (AMD EPYC).", "r²SCAN relaxations that age the cell, in our DFT code (155 atoms): 1,037 s on one H200.", "permittivities by perturbation theory, in r²SCAN and then DD-PBE0, in our DFT code (156 atoms): 131 s on one H200.", "single points in r²SCAN, TASK, HSE06, HISS, DD-PBE0, DD-RSH-CAM, with the search for lower states, in our DFT code (156 atoms): 156 s on one H200.", "G₀W₀ on r²SCAN, in our DFT code (156 atoms): 40 s on one H200.", "effective masses by perturbation theory, in r²SCAN, TASK and HSE06, in our DFT code (156 atoms): 23 s on one H200.", "r²SCAN relaxations that test the cell's ageing, in our DFT code (155 atoms): 87 s on one H200."]}